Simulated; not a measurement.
{"material": "amorphous Si₀.₆La₀.₄O₁.₈ on Ge", "family": "amorphous insulators on silicon, germanium and other cubic channels", "design": {"channel": "Ge", "host": "Si", "guest": "La", "share": 0.4, "nitrogen": 0}, "what": "one cell of amorphous Si₀.₆La₀.₄O₁.₈", "formula": "La16O72Si24", "method": "Quenched from the melt with the learned potential PET-MAD, which also gave the vibrations, and relaxed with its cell in r²SCAN (our DFT code). The gap with vibrations is from one snapshot, so its difference from the gap at rest is noisy. A gap is at Γ. It passes over one filled level for every 20 anions, and up to as many empty ones that are spread over fewer than ten atoms. The optical permittivity is from r²SCAN in VASP.", "check_against_measurements": {"summary": "This method failed its check, against internal photoemission from one group on 12 channels and photoemission from seven groups on silicon. Between channels, a change in the insulator's conduction edge over the channel's valence edge was 0.68 eV off (root mean square), where 0.5 was allowed and predicting no change gives 0.70. A change of insulator was 0.69 eV off for electrons, against 0.64, and 0.87 for holes, against 0.92. Without silica, both were about twice as far off as predicting no change. Against internal photoemission, the conduction edges of insulators other than silica lay 0.5 eV too low on silicon, on average, and 0.5 eV too high on germanium. Barriers for holes were 0.7 eV too high on average, and Al₂O₃'s and HfO₂'s on silicon 0.9 to 2.3 eV too high. Nine of the alloy channels weren't compared, SiGe among them. The channel's gap, which the barrier for electrons subtracts, is unchecked, as are the density, the permittivity and the bonds.", "properties": {}}, "caveats": ["By our own rule, a cell is partly crystallised if its cations' strongest Bragg peak is over half a perfect crystal's. Glassy ones have 0.15 to 0.4 of it, and some lie between.", "The hybrid's gaps of these glasses can miss those of real films by about 2 eV either way. Silica's is 9.9 eV against a measured 8.9 (Afanas'ev and Stesmans, 2000)."], "quench_ps": 13.8, "partly_crystallised": false, "density_g_cm3": 4.095, "optical_permittivity_zz": 2.964, "gap_ev": {"r2scan": 4.725, "hse06": 5.968, "dielectric_dependent_pbe0": 7.557, "dielectric_dependent_pbe0_with_vibrations": 7.269}, "cations": {"La": {"anions_around": 7.25, "median_bond_angstrom": 2.502}, "Si": {"anions_around": 4.0, "median_bond_angstrom": 1.628}}, "largest_force_left_ev_angstrom": 0.033, "structure_from_learned_potential": {"lattice_angstrom": [[11.798, 0.0, 0.0], [0.0, 11.798, 0.0], [0.0, 0.0, 11.798]], "sites_fractional": [["O", 0.8997, 0.7903, 0.6867], ["O", 0.4, 0.8735, 0.5785], ["O", 0.1491, 0.5908, 0.0392], ["Si", 0.3615, 0.6784, 0.3482], ["La", 0.8694, 0.776, 0.8839], ["O", 0.9024, 0.5766, 0.86], ["O", 0.8515, 0.8508, 0.2232], ["Si", 0.7653, 0.7395, 0.2099], ["La", 0.6132, 0.7749, 0.4563], ["O", 0.5683, 0.2129, 0.7561], ["La", 0.23, 0.9763, 0.0716], ["O", 0.9647, 0.7531, 0.0585], ["O", 0.2338, 0.6777, 0.3949], ["La", 0.647, 0.0614, 0.8727], ["La", 0.0164, 0.9015, 0.5297], ["La", 0.9997, 0.238, 0.6617], ["Si", 0.1417, 0.6317, 0.4854], ["O", 0.1476, 0.6384, 0.818], ["Si", 0.2972, 0.2272, 0.1089], ["O", 0.4164, 0.3469, 0.8693], ["O", 0.2215, 0.8, 0.9521], ["O", 0.0436, 0.483, 0.7004], ["Si", 0.6115, 0.2894, 0.3926], ["Si", 0.9397, 0.0447, 0.9538], ["O", 0.515, 0.3926, 0.3792], ["O", 0.8371, 0.6312, 0.2478], ["O", 0.0046, 0.9422, 0.8792], ["La", 0.7244, 0.042, 0.2178], ["O", 0.622, 0.2202, 0.2766], ["O", 0.4005, 0.3156, 0.1298], ["O", 0.5643, 0.5446, 0.0626], ["O", 0.8439, 0.1, 0.8793], ["O", 0.1382, 0.8675, 0.6961], ["O", 0.3897, 0.0605, 0.6944], ["O", 0.718, 0.0158, 0.42], ["Si", 0.9583, 0.8678, 0.1337], ["Si", 0.6204, 0.7542, 0.7842], ["O", 0.2409, 0.4572, 0.274], ["O", 0.1807, 0.3041, 0.0698], ["O", 0.5958, 0.2422, 0.9668], ["O", 0.6866, 0.7137, 0.6668], ["La", 0.3294, 0.865, 0.7884], ["O", 0.4632, 0.9482, 0.9145], ["O", 0.0364, 0.7154, 0.486], ["O", 0.6181, 0.9774, 0.0668], ["O", 0.5883, 0.1958, 0.495], ["Si", 0.4532, 0.0077, 0.5907], ["Si", 0.0927, 0.9721, 0.7713], ["O", 0.0077, 0.4748, 0.2595], ["O", 0.4075, 0.0321, 0.4579], ["Si", 0.6789, 0.0889, 0.5279], ["O", 0.2089, 0.9384, 0.4481], ["O", 0.31, 0.1486, 0.9971], ["O", 0.9315, 0.3222, 0.484], ["O", 0.6116, 0.4194, 0.8158], ["La", 0.6053, 0.3511, 0.1241], ["La", 0.4443, 0.53, 0.7727], ["O", 0.4897, 0.7437, 0.7524], ["La", 0.6915, 0.3367, 0.646], ["O", 0.769, 0.1442, 0.6121], ["O", 0.0234, 0.119, 0.4392], ["Si", 0.2108, 0.6636, 0.9396], ["O", 0.1901, 0.2189, 0.6069], ["O", 0.8865, 0.963, 0.0535], ["O", 0.5247, 0.7694, 0.0334], ["O", 0.388, 0.6457, 0.2233], ["O", 0.7337, 0.708, 0.0746], ["O", 0.5901, 0.9996, 0.5976], ["O", 0.403, 0.9288, 0.1331], ["O", 0.3386, 0.6114, 0.9264], ["Si", 0.3387, 0.9048, 0.4536], ["Si", 0.6099, 0.6647, 0.0197], ["Si", 0.8188, 0.7066, 0.6178], ["Si", 0.0734, 0.2573, 0.9944], ["O", 0.2029, 0.6196, 0.6082], ["O", 0.2004, 0.027, 0.8352], ["La", 0.2822, 0.2174, 0.7909], ["Si", 0.1663, 0.5438, 0.7189], ["O", 0.9119, 0.2294, 0.2699], ["La", 0.2285, 0.1541, 0.4247], ["O", 0.0166, 0.0433, 0.6828], ["La", 0.8509, 0.513, 0.4039], ["O", 0.1054, 0.3009, 0.3532], ["O", 0.1006, 0.5044, 0.449], ["O", 0.2636, 0.453, 0.7399], ["La", 0.331, 0.5059, 0.1078], ["Si", 0.5, 0.9062, 0.0424], ["O", 0.7194, 0.3596, 0.4372], ["Si", 0.8663, 0.2867, 0.1505], ["O", 0.5336, 0.469, 0.5904], ["O", 0.6467, 0.6578, 0.8828], ["O", 0.8514, 0.5708, 0.6337], ["O", 0.7804, 0.1927, 0.1036], ["O", 0.0913, 0.2724, 0.8608], ["O", 0.8057, 0.7398, 0.4871], ["O", 0.9653, 0.3233, 0.0558], ["Si", 0.9824, 0.2399, 0.3885], ["O", 0.3986, 0.8146, 0.37], ["O", 0.6549, 0.7852, 0.2738], ["O", 0.0714, 0.9176, 0.1821], ["Si", 0.9134, 0.5035, 0.7449], ["Si", 0.5365, 0.5076, 0.4595], ["La", 0.9539, 0.548, 0.0884], ["O", 0.2625, 0.1479, 0.2162], ["O", 0.8013, 0.406, 0.1688], ["O", 0.0393, 0.1216, 0.0139], ["Si", 0.546, 0.3056, 0.8564], ["O", 0.8614, 0.3779, 0.741], ["O", 0.4419, 0.6104, 0.4409], ["O", 0.688, 0.865, 0.8268], ["O", 0.6511, 0.5774, 0.4285], ["Si", 0.1211, 0.4383, 0.3273]]}, "structure_after_r2scan": {"lattice_angstrom": [[12.058, -0.33, 0.018], [-0.33, 11.494, -0.083], [0.018, -0.083, 11.856]], "sites_fractional": [["O", 0.9068, 0.78, 0.6999], ["O", 0.3842, 0.8873, 0.5871], ["O", 0.1513, 0.5955, 0.0396], ["Si", 0.3694, 0.6803, 0.3569], ["La", 0.8601, 0.7698, 0.8908], ["O", 0.9035, 0.5694, 0.8652], ["O", 0.8537, 0.854, 0.2224], ["Si", 0.7628, 0.7391, 0.2126], ["La", 0.6229, 0.789, 0.4655], ["O", 0.5956, 0.2104, 0.7703], ["La", 0.231, 0.9778, 0.0759], ["O", 0.9593, 0.7463, 0.061], ["O", 0.2427, 0.6744, 0.4018], ["La", 0.6734, 0.0807, 0.9052], ["La", 0.0205, 0.8756, 0.5261], ["La", 0.9811, 0.2219, 0.651], ["Si", 0.1516, 0.6128, 0.486], ["O", 0.144, 0.6347, 0.8194], ["Si", 0.2935, 0.2352, 0.1039], ["O", 0.4204, 0.3377, 0.8489], ["O", 0.2233, 0.8068, 0.9483], ["O", 0.0379, 0.4829, 0.6952], ["Si", 0.6217, 0.2934, 0.3956], ["Si", 0.953, 0.0373, 0.9443], ["O", 0.5277, 0.3939, 0.3771], ["O", 0.8264, 0.6268, 0.2472], ["O", 0.01, 0.9308, 0.8715], ["La", 0.7258, 0.0368, 0.2302], ["O", 0.6334, 0.2215, 0.2801], ["O", 0.3975, 0.329, 0.1244], ["O", 0.5545, 0.5473, 0.061], ["O", 0.8681, 0.101, 0.8697], ["O", 0.14, 0.8542, 0.6865], ["O", 0.3931, 0.0867, 0.6959], ["O", 0.7063, 0.0053, 0.4289], ["Si", 0.9569, 0.8684, 0.1308], ["Si", 0.6204, 0.7674, 0.7869], ["O", 0.2332, 0.4544, 0.258], ["O", 0.1832, 0.3109, 0.0619], ["O", 0.5893, 0.2622, 0.9767], ["O", 0.6898, 0.7189, 0.6742], ["La", 0.337, 0.879, 0.7939], ["O", 0.4683, 0.9555, 0.9224], ["O", 0.0367, 0.6768, 0.4788], ["O", 0.6146, 0.9821, 0.0822], ["O", 0.5941, 0.1986, 0.4975], ["Si", 0.4469, 0.0242, 0.5936], ["Si", 0.0936, 0.9595, 0.7601], ["O", 0.0094, 0.4854, 0.2697], ["O", 0.4008, 0.0453, 0.4622], ["Si", 0.6751, 0.0893, 0.5334], ["O", 0.2084, 0.9314, 0.4404], ["O", 0.3043, 0.1513, 0.9944], ["O", 0.9311, 0.3149, 0.4718], ["O", 0.6088, 0.4317, 0.8135], ["La", 0.5966, 0.3644, 0.1374], ["La", 0.443, 0.5312, 0.7687], ["O", 0.494, 0.7551, 0.748], ["La", 0.6917, 0.3475, 0.6498], ["O", 0.7714, 0.1479, 0.6095], ["O", 0.008, 0.1056, 0.4268], ["Si", 0.2107, 0.6663, 0.936], ["O", 0.1738, 0.2156, 0.5953], ["O", 0.8906, 0.9538, 0.0407], ["O", 0.5188, 0.7724, 0.0392], ["O", 0.3952, 0.651, 0.2314], ["O", 0.7251, 0.7142, 0.0784], ["O", 0.5792, 0.0025, 0.5986], ["O", 0.3986, 0.9304, 0.1374], ["O", 0.3353, 0.6188, 0.9181], ["Si", 0.3359, 0.9099, 0.4579], ["Si", 0.6031, 0.6722, 0.0212], ["Si", 0.8178, 0.7031, 0.6284], ["Si", 0.0753, 0.2566, 0.9914], ["O", 0.2063, 0.6163, 0.6107], ["O", 0.1981, 0.0279, 0.82], ["La", 0.2657, 0.2264, 0.78], ["Si", 0.1631, 0.5402, 0.7196], ["O", 0.8928, 0.213, 0.2607], ["La", 0.2134, 0.1521, 0.4184], ["O", 0.0167, 0.025, 0.6718], ["La", 0.8642, 0.5266, 0.4114], ["O", 0.0914, 0.2879, 0.3276], ["O", 0.1279, 0.4767, 0.4513], ["O", 0.2557, 0.4493, 0.7425], ["La", 0.3305, 0.5193, 0.1043], ["Si", 0.496, 0.9117, 0.0495], ["O", 0.7259, 0.3712, 0.443], ["Si", 0.8594, 0.2732, 0.1378], ["O", 0.5291, 0.4658, 0.5907], ["O", 0.6388, 0.6681, 0.8852], ["O", 0.8415, 0.5623, 0.6429], ["O", 0.7784, 0.1717, 0.0844], ["O", 0.0839, 0.2749, 0.8584], ["O", 0.82, 0.7455, 0.4997], ["O", 0.969, 0.3136, 0.0581], ["Si", 0.9717, 0.2279, 0.3754], ["O", 0.4071, 0.8209, 0.3833], ["O", 0.6617, 0.7907, 0.2815], ["O", 0.0684, 0.9223, 0.1801], ["Si", 0.9137, 0.4976, 0.7483], ["Si", 0.5414, 0.5118, 0.4633], ["La", 0.9602, 0.5425, 0.0907], ["O", 0.2599, 0.1553, 0.2121], ["O", 0.8019, 0.3955, 0.1533], ["O", 0.0503, 0.1149, 0.0116], ["Si", 0.5496, 0.3091, 0.8563], ["O", 0.8607, 0.3664, 0.7439], ["O", 0.4478, 0.6103, 0.4443], ["O", 0.692, 0.8799, 0.8328], ["O", 0.6554, 0.5892, 0.4419], ["Si", 0.12, 0.4301, 0.3199]]}, "run_times": ["r²SCAN and HSE06 on the channel's crystal in our DFT code (8 atoms): 44 s on 16 vCPUs (Intel Xeon).", "melt, quench and vibrations of the glass with PET-MAD, 6 runs (112 atoms): 1,949 to 2,708 s each on 4 vCPUs (AMD EPYC).", "r²SCAN relaxation of the glass in our DFT code, 6 runs (112 atoms): 209 to 543 s each on 16 vCPUs (AMD EPYC).", "levels of the glass in our DFT code, once with HSE06 and twice with dielectric-dependent PBE0, 6 runs (112 atoms): 307 to 638 s each on 16 vCPUs (AMD EPYC).", "melt and quench of the insulator on the channel with PET-MAD, 10 runs (230 atoms): 713 to 1,397 s each on 16 vCPUs (AMD EPYC).", "r²SCAN relaxation of the stack in our DFT code, 10 runs (230 atoms): 295 to 746 s each on 16 vCPUs (AMD EPYC, Intel Xeon)."]}